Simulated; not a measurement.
{"layers_of": "acac", "formula": "C5H7O2", "series": "Only the coverage changes.", "abbreviations": {"acac": "acetylacetonate, C5H7O2"}, "face": "Rh(111)", "about": "Part of a network of reactions for the thermal atomic layer deposition of Rh on itself. The slab was cut from the crystal at rev-vdW-DF2's lattice (a = 3.811 Å), and is 6.6 Å thick, with its lowest 50% of atoms held. In rev-vdW-DF2's tests of this slab with Cl, CO and an adatom, a finer k-mesh than the energies' moved an energy of adsorption by up to 0.01 eV (0.6%), a wider cell (where the site was the same) by 0.04 eV (2.1%), and more held layers by 0.06 eV (3.0%), where the percentages are of those energies' mean size. The clean slab has no moment in rev-vdW-DF2, but r²SCAN+rVV10 has a magnetic state that is 3 meV an atom lower, which isn't used.", "method": "Plane-wave PAW DFT in our DFT code. rev-vdW-DF2 made the structures and vibrations, from starts that learned potentials proposed, and r²SCAN+rVV10, optB88-vdW and RPBE are single points on those structures. optB88-vdW is close kin to rev-vdW-DF2, so their agreement shows little. RPBE has no dispersion, so it binds large fragments too weakly, to the slab and to each other. A star marks what is adsorbed. Energies are electronic, with no zero-point energy unless they say so. PET-MAD ran with D3 dispersion. The slab is Rh100, with its lowest 50 atoms held, in a cell of 1.57 nm² by 27.5 Å, with a dipole correction. Its k-mesh is 2×2 shifted for structures and 3×3 for energies, which are extrapolated from a Gaussian smearing of 0.2 eV. Each energy had a search for lower electronic states. rev-vdW-DF2's also tested for a magnet, and the other methods have spin only where it found one. Each layer is the lowest that was found with every copy whole and touching the slab, and with no atom of the slab over about 1.8 Å from its site. It has to repeat with the cell, so an order that doesn't fit is missed. Copies may not come within bonding distance, of about 1.25 single bonds, except by metal, Si or B atoms, or as bare P. Nothing here tests a layer against breaking up, or against a compound of the film. The cell holds only a few copies, and some counts can't pack evenly in it. So where the binding jumps, and by how much, depends on the cell as well as on the ligand. ", "known_errors": ["Against 9 binding energies of H, O and small molecules on Ru, Rh and Ir, derived from measurements, the mean absolute error was 0.33 eV (29% of the mean size) in rev-vdW-DF2, 0.49 (43%) in r²SCAN+rVV10, 0.33 (29%) in optB88-vdW and 0.29 (25%) in RPBE. In rev-vdW-DF2, all of them were too strong. RPBE's error is mostly that of NH₃ and two alkanes, which it binds too weakly or not at all. In rev-vdW-DF2, 7 differences between them of over 0.2 eV (0.61 on average) were 25% off, and 100% had the right sign. So rev-vdW-DF2 missed our pass mark (0.2 eV and 25%, with differences under 50% off and 85% right in sign). Trends between faces are barely tested. No measured case had a halogen, a precursor or a large ligand, or was on Mo or a compound.", "Against the 7 densest layers seen in vacuum on Ru and Rh, the mean absolute error was 0.10 of a layer (17% of the mean size) in rev-vdW-DF2, 0.14 (23%) in r²SCAN+rVV10, 0.10 (17%) in optB88-vdW and 0.08 (14%) in RPBE. Ours end where one more molecule binds by under 30 kT, partly at assumed temperatures, and Cl's and Br's were 56% and 31% too dense in rev-vdW-DF2, though slow sticking may limit the measured ones. Against 2 measured falls of binding with coverage on Ru, the mean absolute error was 0.18 eV (41% of the mean size) in rev-vdW-DF2, 0.15 (34%) in r²SCAN+rVV10, 0.18 (40%) in optB88-vdW and 0.07 (16%) in RPBE. So rev-vdW-DF2 met our pass mark (20% in the layers, and 0.2 eV and 50% in the falls). No measured case was of a large ligand, or on Mo or a compound.", "For 42 random fragments and faces, a search twice as long from another seed differed by 0.010 eV a copy on average over 216 counts (4% of their mean change with coverage), and 0.24 at worst, where no atom of the slab had moved by over 0.8 Å. Where one had, it was 0.037 eV a copy on average over 69 counts (11% of their mean change with coverage), and 0.23 at worst.", "In 54 random cases with no spin in the narrower cells, VASP's r²SCAN+rVV10 gave the changes in a copy's mean energy with coverage within 0.011 eV of this program's on average (2.4% of their mean size), and 0.05 eV at worst."], "search": "At each count the learned potential PET-MAD began 80 to 112 relaxations, of ordered and random arrangements and of changes to the lowest. Another learned potential also ranked the lowest, with short anneals. DFT relaxed up to 5 of each count, and a lower one may exist.", "reaction": "5 CH4(g) + 2 H2O(g) → acac* + 8.5 H2(g)", "how_to_read": "A further copy's energy is the mean for those added since the row before. Structures have z from the clean slab's highest atom, and leave out H. Distances between copies leave out H.", "clean_face_in_rev-vdW-DF2": {"sides_Å": [[13.48, 0.0], [-6.74, 11.67]], "repeats_of_its_smallest_cell": 25, "work_function_eV": 5.42, "highest_atoms_Å": "Rh 0.00 0.00 -2.17; Rh -1.35 2.33 -2.17; Rh -2.70 4.67 -2.17; Rh -4.04 7.00 -2.17; Rh -5.39 9.34 -2.17; Rh 2.69 0.00 -2.17; Rh 1.35 2.33 -2.17; Rh 0.00 4.67 -2.17; Rh -1.35 7.00 -2.17; Rh -2.70 9.34 -2.17; Rh 5.39 0.00 -2.17; Rh 4.04 2.33 -2.17; Rh 2.69 4.67 -2.17; Rh 1.35 7.00 -2.17; Rh 0.00 9.34 -2.17; Rh 8.08 0.00 -2.17; Rh 6.74 2.33 -2.17; Rh 5.39 4.67 -2.17; Rh 4.04 7.00 -2.17; Rh 2.69 9.34 -2.17; Rh 10.78 0.00 -2.17; Rh 9.43 2.33 -2.17; Rh 8.08 4.67 -2.17; Rh 6.74 7.00 -2.17; Rh 5.39 9.34 -2.17; Rh 0.00 1.55 0.00; Rh -1.34 3.89 0.00; Rh -2.69 6.22 0.00; Rh -4.04 8.56 0.00; Rh -5.39 10.89 0.00; Rh 2.70 1.55 0.00; Rh 1.35 3.89 0.00; Rh 0.00 6.22 0.00; Rh -1.34 8.56 0.00; Rh -2.69 10.89 0.00; Rh 5.39 1.55 0.00; Rh 4.05 3.89 0.00; Rh 2.70 6.22 0.00; Rh 1.35 8.56 0.00; Rh 0.00 10.89 0.00; Rh 8.09 1.55 0.00; Rh 6.74 3.89 0.00; Rh 5.39 6.22 0.00; Rh 4.05 8.56 0.00; Rh 2.70 10.89 0.00; Rh 10.78 1.55 0.00; Rh 9.44 3.89 0.00; Rh 8.09 6.22 0.00; Rh 6.74 8.56 0.00; Rh 5.39 10.89 0.00"}, "layers": [{"copies": 1, "per_nm²": 0.6, "each_further_copy_eV": {"rev-vdW-DF2": 4.07, "r²SCAN+rVV10": 4.38, "optB88-vdW": 3.95, "RPBE": 6.69, "range": "2.74 eV, 57% of their mean size (0.43 eV without RPBE)", "signs": "agree"}, "in_rev-vdW-DF2": {"copies_by_their_bonds": {"C to 1 Rh (×3); O to 1 Rh; O to 2 Rh": 1}, "bonds_to_the_slab_Å": {"C–Rh": "2.10 to 2.37", "O–Rh": "2.05 to 2.22"}, "mean_bader_charge_e": -0.71, "work_function_eV": 4.95, "largest_move_of_a_slab_atom_Å": 0.18, "structure_Å": "C 12.76 3.96 2.97; C 11.80 4.55 1.96; O 12.01 5.90 1.72; C 10.34 4.25 2.12; C 9.82 2.92 2.30; C 8.57 2.71 3.11; O 10.54 1.85 2.08"}}, {"copies": 2, "per_nm²": 1.3, "each_further_copy_eV": {"rev-vdW-DF2": 4.03, "r²SCAN+rVV10": 4.33, "optB88-vdW": 3.89, "RPBE": 6.77, "range": "2.88 eV, 61% of their mean size (0.44 eV without RPBE)", "signs": "agree"}, "mean_of_all_copies_eV": {"rev-vdW-DF2": 4.05, "r²SCAN+rVV10": 4.36, "optB88-vdW": 3.92, "RPBE": 6.73}, "in_rev-vdW-DF2": {"copies_by_their_bonds": {"C to 1 Rh (×3); O to 1 Rh; O to 2 Rh": 2}, "bonds_to_the_slab_Å": {"C–Rh": "2.10 to 2.35", "O–Rh": "2.05 to 2.23"}, "to_the_nearest_other_copy_Å": "3.32", "mean_bader_charge_e": -0.74, "work_function_eV": 4.63, "largest_move_of_a_slab_atom_Å": 0.19, "structure_Å": "C 12.74 3.97 2.97; C 11.79 4.56 1.96; O 12.01 5.91 1.73; C 10.33 4.27 2.10; C 9.80 2.95 2.28; C 8.53 2.75 3.07; O 10.52 1.86 2.08; C 10.09 8.66 2.96; C 9.11 9.23 1.96; O 9.30 10.59 1.73; C 7.65 8.92 2.13; C 7.14 7.59 2.30; C 5.89 7.35 3.10; O 7.89 6.52 2.08"}}, {"copies": 3, "per_nm²": 1.9, "each_further_copy_eV": {"rev-vdW-DF2": 4.17, "r²SCAN+rVV10": 4.48, "optB88-vdW": 4.0, "RPBE": 6.91, "range": "2.91 eV, 60% of their mean size (0.48 eV without RPBE)", "signs": "agree"}, "mean_of_all_copies_eV": {"rev-vdW-DF2": 4.09, "r²SCAN+rVV10": 4.4, "optB88-vdW": 3.95, "RPBE": 6.79}, "in_rev-vdW-DF2": {"copies_by_their_bonds": {"C to 1 Rh (×3); O to 1 Rh; O to 2 Rh": 3}, "bonds_to_the_slab_Å": {"C–Rh": "2.10 to 2.37", "O–Rh": "2.05 to 2.25"}, "to_the_nearest_other_copy_Å": "3.70 to 3.71", "mean_bader_charge_e": -0.76, "work_function_eV": 4.37, "largest_move_of_a_slab_atom_Å": 0.18, "structure_Å": "C -4.62 8.57 2.97; C -3.68 9.20 1.97; O -3.91 10.55 1.74; C -2.22 8.92 2.12; C -1.69 7.59 2.28; C -0.42 7.39 3.07; O -2.41 6.51 2.08; C 12.31 -1.33 3.02; C 11.36 -0.78 1.97; O 10.28 -1.63 1.74; C 10.91 0.64 2.12; C 11.82 1.74 2.30; C 11.40 2.95 3.08; O 13.12 1.62 2.08; C 7.34 3.98 2.98; C 6.38 4.56 1.97; O 6.58 5.92 1.75; C 4.92 4.25 2.13; C 4.41 2.92 2.29; C 3.14 2.67 3.06; O 5.16 1.85 2.07"}}, {"copies": 4, "per_nm²": 2.5, "each_further_copy_eV": {"rev-vdW-DF2": 4.5, "r²SCAN+rVV10": 4.82, "optB88-vdW": 4.31, "RPBE": 7.82, "range": "3.51 eV, 65% of their mean size (0.51 eV without RPBE)", "signs": "agree"}, "mean_of_all_copies_eV": {"rev-vdW-DF2": 4.19, "r²SCAN+rVV10": 4.51, "optB88-vdW": 4.04, "RPBE": 7.05}, "in_rev-vdW-DF2": {"copies_by_their_bonds": {"C to 1 Rh (×3); O to 1 Rh; O to 2 Rh": 3, "C to 1 Rh (×2); O to 1 Rh; O to 2 Rh": 1}, "bonds_to_the_slab_Å": {"C–Rh": "2.09 to 2.35", "O–Rh": "2.05 to 2.34"}, "to_the_nearest_other_copy_Å": "2.96 to 3.10", "mean_bader_charge_e": -0.76, "work_function_eV": 4.24, "largest_move_of_a_slab_atom_Å": 0.2, "structure_Å": "C 11.43 0.31 2.96; C 10.27 0.89 2.17; O 9.24 0.06 1.99; C 10.17 2.33 2.10; C 9.01 3.23 2.02; C 9.05 4.39 3.00; O 7.77 2.72 1.78; C -0.81 8.37 3.02; C -1.76 7.83 1.97; O -1.57 6.47 1.74; C -3.21 8.16 2.11; C -3.69 9.50 2.30; C -4.93 9.76 3.12; O -2.92 10.55 2.08; C 5.73 5.77 3.04; C 5.81 6.83 1.96; O 7.11 7.30 1.74; C 4.87 7.98 2.11; C 3.46 7.83 2.34; C 2.75 8.80 3.25; O 2.80 6.71 2.08; C 0.97 4.32 3.03; C 1.01 3.23 1.98; O -0.24 2.70 1.74; C 2.05 2.16 2.13; C 3.42 2.49 2.40; C 4.29 1.65 3.29; O 3.92 3.65 2.07"}}, {"copies": 5, "per_nm²": 3.2, "each_further_copy_eV": {"rev-vdW-DF2": 5.48, "r²SCAN+rVV10": 5.89, "optB88-vdW": 4.96, "RPBE": 7.75, "range": "2.79 eV, 46% of their mean size (0.93 eV without RPBE)", "signs": "agree"}, "mean_of_all_copies_eV": {"rev-vdW-DF2": 4.45, "r²SCAN+rVV10": 4.78, "optB88-vdW": 4.22, "RPBE": 7.19}, "in_rev-vdW-DF2": {"copies_by_their_bonds": {"C to 1 Rh (×2); O to 1 Rh (×2)": 2, "C to 1 Rh; O to 1 Rh (×2)": 2, "C to 1 Rh; H to 1 Rh; O to 1 Rh (×2)": 1}, "bonds_to_the_slab_Å": {"C–Rh": "2.11 to 2.28", "H–Rh": "1.94", "O–Rh": "2.07 to 2.17"}, "to_the_nearest_other_copy_Å": "2.52 to 2.91", "mean_bader_charge_e": -0.51, "work_function_eV": 3.28, "largest_move_of_a_slab_atom_Å": 0.2, "structure_Å": "C 11.04 2.44 2.89; C 12.28 2.91 2.17; O 13.23 2.00 2.06; C 12.57 4.35 2.26; C 13.90 4.78 2.63; C 14.09 5.73 3.78; O 14.95 4.29 2.11; C 1.47 -0.55 3.12; C 2.65 -0.01 2.35; O 3.63 -0.80 2.13; C 2.75 1.44 2.21; C 4.01 2.06 2.61; C 3.94 3.08 3.71; O 5.14 1.72 2.16; C 7.34 5.00 4.31; C 7.50 4.87 2.82; O 6.76 4.03 2.22; C 8.56 5.52 2.10; C 9.41 6.57 2.58; C 9.00 7.57 3.63; O 10.59 6.68 2.11; C 1.10 12.70 3.58; C 1.26 11.60 2.57; O 2.42 11.32 2.15; C 0.06 10.84 2.22; C 0.07 9.41 2.50; C -1.00 8.88 3.41; O 1.03 8.62 2.19; C 4.55 6.59 2.82; C 4.99 7.90 2.18; O 6.29 8.12 2.11; C 4.04 9.00 2.27; C 4.61 10.23 2.79; C 4.47 10.49 4.27; O 5.32 11.01 2.13"}}, {"copies": 6, "per_nm²": 3.8, "each_further_copy_eV": {"rev-vdW-DF2": 6.74, "r²SCAN+rVV10": 7.26, "optB88-vdW": 6.6, "RPBE": 9.98, "range": "3.38 eV, 44% of their mean size (0.66 eV without RPBE)", "signs": "agree"}, "mean_of_all_copies_eV": {"rev-vdW-DF2": 4.83, "r²SCAN+rVV10": 5.19, "optB88-vdW": 4.62, "RPBE": 7.65}, "in_rev-vdW-DF2": {"copies_by_their_bonds": {"C to 1 Rh; H to 1 Rh; O to 1 Rh (×2)": 2, "C to 1 Rh; O to 1 Rh (×2)": 2, "C to 1 Rh; C to 2 Rh; H to 1 Rh; O to 1 Rh (×2)": 1, "C to 1 Rh (×2); O to 1 Rh (×2)": 1}, "bonds_to_the_slab_Å": {"C–Rh": "2.10 to 2.37", "H–Rh": "1.83 to 1.87", "O–Rh": "2.02 to 2.24"}, "to_the_nearest_other_copy_Å": "2.60 to 2.77", "mean_bader_charge_e": -0.52, "work_function_eV": 3.0, "largest_move_of_a_slab_atom_Å": 0.14, "structure_Å": "C 3.92 1.83 4.32; C 4.09 1.70 2.82; O 3.02 1.70 2.16; C 5.38 1.67 2.18; C 6.64 1.35 2.77; C 6.82 0.88 4.20; O 7.72 1.46 2.13; C 5.70 9.46 4.21; C 5.45 8.89 2.83; O 6.50 8.57 2.19; C 4.15 8.70 2.26; C 2.88 9.05 2.81; C 2.64 9.57 4.21; O 1.81 8.86 2.15; C 10.47 1.43 3.08; C 11.48 1.81 2.02; O 11.87 3.09 2.03; C 12.52 0.76 1.72; C 13.74 0.54 2.50; C 13.96 1.31 3.76; O 14.55 -0.39 2.19; C 3.52 5.42 4.30; C 3.36 5.19 2.81; O 4.03 4.30 2.25; C 2.24 5.92 2.17; C 1.09 5.02 2.44; C 0.07 5.35 3.51; O 1.12 3.81 2.05; C 9.84 4.71 3.85; C 9.67 5.55 2.61; O 10.72 6.04 2.12; C 8.34 5.97 2.14; C 7.26 5.22 2.78; C 6.77 5.71 4.12; O 6.76 4.20 2.28; C -3.87 9.72 4.19; C -3.57 9.56 2.73; O -4.15 8.63 2.12; C -2.54 10.35 2.09; C -1.20 9.60 2.06; C -0.98 8.53 3.12; O -0.19 10.49 1.98"}}, {"copies": 7, "per_nm²": 4.5, "each_further_copy_eV": {"rev-vdW-DF2": 6.41, "r²SCAN+rVV10": 6.85, "optB88-vdW": 5.87, "RPBE": 8.66, "range": "2.79 eV, 40% of their mean size (0.98 eV without RPBE)", "signs": "agree"}, "mean_of_all_copies_eV": {"rev-vdW-DF2": 5.06, "r²SCAN+rVV10": 5.43, "optB88-vdW": 4.8, "RPBE": 7.8}, "in_rev-vdW-DF2": {"copies_by_their_bonds": {"O to 1 Rh": 2, "C to 1 Rh; H to 1 Rh; O to 1 Rh (×2)": 2, "C to 1 Rh (×2); O to 1 Rh (×2)": 2, "C to 1 Rh; O to 1 Rh (×2)": 1}, "bonds_to_the_slab_Å": {"C–Rh": "2.10 to 2.37", "H–Rh": "1.90", "O–Rh": "2.02 to 2.24"}, "to_the_nearest_other_copy_Å": "2.45 to 2.76", "mean_bader_charge_e": -0.47, "work_function_eV": 3.55, "largest_move_of_a_slab_atom_Å": 0.22, "structure_Å": "C -2.30 9.46 4.33; C -1.44 8.67 3.37; O -1.66 9.01 2.15; C -0.58 7.64 3.76; C -0.41 7.02 5.05; C -1.13 7.47 6.32; O 0.36 6.04 5.17; C 9.48 2.29 4.15; C 9.41 1.64 2.79; O 8.31 1.75 2.17; C 10.45 0.89 2.17; C 11.53 0.20 2.80; C 11.82 0.17 4.28; O 12.21 -0.62 2.12; C -6.38 9.12 4.63; C -5.90 9.63 3.28; O -6.25 8.90 2.28; C -5.12 10.79 3.18; C -4.55 11.63 4.17; C -4.75 11.43 5.67; O -3.81 12.60 3.85; C 0.36 2.85 4.26; C 0.68 2.59 2.82; O -0.04 1.76 2.20; C 1.80 3.17 2.12; C 2.86 3.91 2.75; C 2.82 4.48 4.13; O 3.94 4.03 2.10; C 6.34 0.32 4.29; C 6.22 0.45 2.79; O 6.64 -0.50 2.13; C 5.53 1.64 2.18; C 6.03 2.94 2.76; C 5.86 3.27 4.22; O 6.59 3.81 2.08; C 11.88 4.59 2.80; C 10.64 5.04 2.09; O 9.72 4.09 1.97; C 10.21 6.43 2.24; C 8.86 6.41 2.77; C 8.72 6.28 4.26; O 7.86 6.22 2.07; C 5.08 6.73 2.80; C 3.84 7.30 2.17; O 2.80 6.52 2.03; C 3.70 8.75 2.25; C 2.39 9.14 2.73; C 2.25 9.65 4.14; O 1.34 8.90 2.09"}}], "denser_layers": "With 8 copies PET-MAD's relaxations left no such layer: two copies came within bonding distance (28 starts); a copy rose out of contact with the slab (4 starts). DFT didn't try that count. So the last row is where the search ended, and a real layer may saturate before or after it.", "unevenness": "In rev-vdW-DF2 these counts lie above patches of a thinner and a denser layer: 6 (0.17 eV a cell). Either the copies gather into islands, or the cell or the search missed a lower arrangement.", "whether_the_methods_agree_on_further_copies": {"margin_eV": 0.05, "on_each_member's_sign": {"agree": 7, "disagree": 0}, "on_each_pair's_order": {"agree": 18, "disagree": 2, "too_close_to_tell": 1}}, "run_times": ["a search for a fragment's layers with the learned potential PET-MAD (226 atoms): 5,466 s on 16 vCPUs (AMD EPYC).", "anneals by molecular dynamics, and relaxations with a learned potential, and not DFT, 7 runs (114 to 198 atoms): 115 to 134 s each on one shared H100.", "relaxations with a learned potential, and not DFT, 7 runs (114 to 198 atoms): 2 to 5 s each on one shared H100.", "rev-vdW-DF2 relaxation of a slab in our DFT code, 31 runs (100 to 198 atoms): 59 to 841 s each on 16 vCPUs (AMD EPYC).", "rev-vdW-DF2 single point on a slab in our DFT code, with a search for lower electronic states, 4 runs (100 to 128 atoms): 39 to 1,282 s each on 16 vCPUs (AMD EPYC).", "r²SCAN+rVV10 single point on a slab in our DFT code, with a search for lower electronic states, 8 runs (100 to 198 atoms): 298 to 500 s each on 16 vCPUs (AMD EPYC).", "optB88-vdW single point on a slab in our DFT code, with a search for lower electronic states, 8 runs (100 to 198 atoms): 86 to 182 s each on 16 vCPUs (AMD EPYC).", "RPBE single point on a slab in our DFT code, with a search for lower electronic states, 8 runs (100 to 198 atoms): 68 to 136 s each on 16 vCPUs (AMD EPYC).", "a run of our DFT code that needed more memory, 5 runs (142 to 198 atoms): 391 to 953 s each on 16 vCPUs (AMD EPYC).", "rev-vdW-DF2 single point on a slab in our DFT code, with a search for lower electronic states, 5 runs (142 to 198 atoms): 457 to 586 s each on 32 vCPUs (AMD EPYC)."]}